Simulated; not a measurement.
{"material": "amorphous As₂₉Ge₂₈Te₂₃Se₂₀", "nominal_atomic_percent": {"As": 29.0, "Ge": 28.0, "Se": 20.0, "Te": 23.0}, "how_its_cells_were_made": "A learned potential (a NEP) cooled 6 melts of about 100 atoms (starting temperature 1200 K) at 0.7 K/ps, under 0.3 GPa, and another, PET-MAD, annealed them. VASP, in r²SCAN+rVV10 without spin, then relaxed each glass's atoms and volume at 0 K. The melts were cooled under a load, which was chosen to bring six trial glasses near their measured densities. So fast a quench leaves more disorder than a real glass has, and the composition may really crystallise or unmix.", "cell": "Number 3 of 6. One cell's values scatter about the glass's.", "atoms_in_the_cell": {"As": 28, "Ge": 27, "Se": 19, "Te": 22}, "structure": {"method": "A learned potential's quench, last relaxed in r²SCAN+rVV10 by our DFT code.", "cubic_cell_side_angstrom": 14.07, "positions_angstrom": {"As": [[8.51, 3.95, 13.63], [2.1, 12.67, 6.86], [0.58, 10.65, 13.93], [1.67, 9.44, 4.19], [9.99, 11.71, 2.05], [9.44, 8.24, 6.28], [13.82, 12.12, 6.25], [13.75, 12.69, 3.08], [13.65, 9.85, 5.39], [12.29, 4.67, 12.81], [0.28, 1.88, 2.11], [3.07, 5.9, 8.32], [4.94, 0.11, 9.35], [4.8, 1.75, 12.34], [0.44, 7.84, 2.72], [6.29, 1.96, 10.35], [5.25, 10.71, 5.21], [10.67, 2.86, 13.27], [10.35, 10.56, 6.37], [3.07, 0.75, 10.84], [2.57, 2.67, 9.35], [4.85, 3.72, 9.3], [12.17, 10.8, 3.32], [1.92, 11.46, 2.81], [7.11, 11.41, 3.7], [13.1, 10.03, 12.13], [2.17, 2.39, 3.63], [3.2, 1.48, 7.2]], "Ge": [[8.63, 6.15, 12.42], [9.3, 11.76, 13.75], [11.34, 11.79, 12.26], [8.74, 7.62, 8.62], [8.68, 12.19, 5.4], [2.0, 10.05, 9.8], [9.8, 0.23, 4.73], [13.01, 11.57, 8.61], [5.82, 13.61, 12.89], [7.03, 5.13, 2.55], [0.33, 8.32, 9.15], [0.65, 3.77, 0.61], [8.45, 7.94, 0.17], [2.6, 6.58, 10.7], [10.59, 4.03, 9.5], [9.13, 11.25, 8.38], [4.91, 4.39, 13.96], [7.79, 1.54, 2.29], [11.17, 3.1, 6.61], [13.94, 12.87, 0.59], [3.34, 12.26, 4.68], [7.64, 8.64, 4.07], [6.98, 5.77, 8.97], [4.88, 6.17, 5.23], [2.7, 5.14, 1.12], [6.2, 13.56, 2.72], [13.19, 9.5, 1.5]], "Se": [[8.12, 1.85, 4.78], [14.03, 3.02, 12.5], [12.75, 5.12, 1.06], [9.39, 8.35, 2.33], [12.26, 9.28, 8.87], [12.67, 3.66, 8.41], [9.22, 4.65, 1.74], [1.62, 0.44, 0.69], [7.61, 12.84, 7.49], [6.58, 6.58, 11.31], [11.55, 0.78, 6.27], [9.09, 3.61, 7.7], [12.33, 13.79, 13.14], [8.15, 9.63, 9.79], [3.22, 4.7, 11.91], [4.61, 0.17, 4.41], [10.0, 2.32, 11.02], [0.22, 6.66, 10.83], [7.4, 5.96, 4.77]], "Te": [[5.67, 12.11, 10.77], [3.41, 10.56, 7.72], [4.9, 8.69, 3.55], [11.56, 4.76, 4.62], [1.17, 7.14, 6.98], [2.04, 7.64, 0.66], [11.77, 6.87, 6.33], [5.2, 3.19, 6.71], [7.35, 10.11, 13.33], [11.65, 8.41, 13.76], [1.9, 4.99, 3.63], [10.89, 12.82, 9.75], [5.19, 7.44, 7.74], [4.68, 12.47, 0.83], [5.97, 6.88, 0.88], [8.33, 0.11, 13.22], [10.71, 0.15, 2.29], [10.53, 6.52, 10.49], [3.6, 8.89, 11.47], [5.45, 3.11, 2.59], [0.94, 2.05, 5.91], [0.7, 12.2, 10.49]]}}, "density": {"method": "The volume that VASP's r²SCAN+rVV10 gave after the learned potential's quench.", "known_error": "It was about 4% under the measured density in 32 chalcogenide glasses and films.", "g_per_cm3": 4.99}, "thermal_conductivity": {"method": "Calculated by the harmonic theory of Allen and Feldman, in r²SCAN+rVV10 without spin, by our plane-wave PAW DFT code. That relaxed the cell's atoms again at its volume, to 0.003 eV/Å, and found its force constants by perturbation theory, at 300 eV and Γ. They were interpolated to 4×4×4 wavevectors, with the long-ranged forces of the Born charges. A mode's diffusivity sums its couplings to the others by the heat flux, and we gave that sum's delta function a Gaussian's standard deviation of 0.41 meV, which is four spacings of the lower half of the modes. The modes have Bose–Einstein statistics, and the structure is frozen at every temperature. Anharmonicity, the long free paths of sound waves, any electrons' heat and a film's interfaces are left out.", "known_error": "It usually reads low, and it failed its check on changes. For about 35 chalcogenide glasses and films at room temperature, it gave a median of about 0.75 of the measured value, and 0.6 to 1.15 for eight in ten. Most bulk selenides read about 0.7, as did Ge₂Sb₂Te₅, the best-measured film, while one laboratory's films and two Te-rich glasses mostly read high. It followed the changes among bulk Ge–Ga–Se glasses, but among like tellurides it did worse than assuming none. Other temperatures are unchecked, and many such glasses soften or crystallise below 600 K.", "at_300_k_w_per_m_k": 0.162, "along_x_y_and_z_at_300_k_w_per_m_k": [0.147, 0.158, 0.18], "by_temperature_w_per_m_k": {"100 K": 0.147, "150 K": 0.155, "200 K": 0.159, "250 K": 0.161, "300 K": 0.162, "400 K": 0.163, "500 K": 0.163, "600 K": 0.163}}, "dielectric_response": {"method": "Perturbation theory in r²SCAN+rVV10 by our DFT code, on one shifted k-point, with the ions' part from the harmonic modes at Γ. One soft mode can dominate that part in a cell.", "known_error": "These weren't checked against measurements, and defect levels in a quenched cell's gap can inflate them. In 99 chalcogenide cells the electronic constant was a median 6% above that of a method in VASP, and the static one 9%. In this cell, the program warned that the k-points may be too few for this response.", "electronic_dielectric_constant": 17.4, "static_dielectric_constant": 35.6, "mean_born_charges_e": {"As": 0.18, "Ge": 2.08, "Se": -1.8, "Te": -1.24}}, "run_times": ["r²SCAN+rVV10 relaxation, perturbation theory with a field and Allen–Feldman sums in our DFT code (96 atoms): 1,057 s on 16 vCPUs (AMD EPYC)."]}